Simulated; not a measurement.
{"formula": "Fr2(NH3)H2", "space_group": "Cm", "property": "relaxed structure and formation energy", "method": {"name": "r²SCAN", "program": "dft", "known_error": "On compounds other than oxides and halides in our tests, it missed measured formation enthalpies by 0.06 eV per atom and volumes by 1.6% on average."}, "notes": ["The values with spin–orbit coupling rest on a further run, with no atom moved. All the others leave it out.", "The hull is built from a list of measured and predicted phases of these elements, in the same method. Most of those were relaxed by a learned potential and then loosely by DFT, which in a few left the potential's cell as it was.", "The formation energy leaves out zero-point energy, which matters with so much hydrogen, and in our tests those of compounds rich in N–H bonds lay 0.06 to 0.19 eV per atom below their measured enthalpies.", "A label such as Fr1 counts that element's sites, in the structure's order.", "The formation energy is relative to bcc Fr (a calculated form, as the solid has never been made), N₂ molecules and H₂ molecules.", "Our list of phases has no other structure of this formula, so none was compared.", "Nearly all the compounds of Fr from which the hull is built are copies of like elements' compounds, so a missing competing phase is likelier than usual.", "Francium has no stable isotope, so this crystal is radioactive.", "The gap in r²SCAN is typically 20 to 30% too narrow, by our tests."], "values": {"formation_energy_eV_per_atom": -0.249, "energy_above_hull_meV_per_atom": 15, "band_gap_eV": 3.03, "gap_is_direct": false, "least_direct_gap_eV": 3.07, "density_g_per_cm3": 4.39, "volume_Å3_per_atom": 22.0, "magnetic_order": "none", "formation_energy_with_spin_orbit_eV_per_atom": -0.25, "band_gap_with_spin_orbit_eV": 2.99, "least_direct_gap_with_spin_orbit_eV": 3.05, "dimensions_of_bonding": 3, "is_polar": true, "nearest_neighbours_Å": {"N–H": 1.02, "H–H": 1.9, "Fr–H": 3.13}, "neighbours": {"Fr1": "8 H at 3.14 to 3.30 Å and 2 N at 3.29 Å (N–Fr–N 88°)", "Fr2": "7 H at 3.13 to 3.31 Å and 1 N at 3.32 Å [2 more N at 4.16 Å]", "N": "3 H (1 at 1.02 and 2 at 1.03 Å) and 3 Fr (2 at 3.29 and 1 at 3.32 Å)", "H1": "2 H at 1.90 Å (100° apart) and 4 Fr (1 at 3.13, 1 at 3.22 and 2 at 3.24 Å)", "H2 and H4": "1 N at 1.02 to 1.03 Å", "H3": "1 H at 2.17 Å and 5 Fr (1 at 3.14, 2 at 3.29 and 2 at 3.31 Å)"}, "lowest_mixture_of_other_formulas": [{"formula": "FrH", "space_group": "Fm-3m", "share_of_atoms": 0.5, "formation_energy_eV_per_atom": -0.188, "structure_is_by_analogy": true}, {"formula": "NH3", "space_group": "P2_13", "share_of_atoms": 0.5, "formation_energy_eV_per_atom": -0.34, "structure_is_from": "the Materials Project"}], "energy_above_that_mixture_meV_per_atom": 15}, "structure": {"cell": {"a": 10.75, "b": 4.58, "c": 7.195, "beta": 96.51}, "sites": [["Fr", "2a", 0, 0, 0], ["Fr", "2a", 0.2978, 0, 0.4044], ["N", "2a", 0.5608, 0, 0.6943], ["H", "2a", 0.0119, 0, 0.449], ["H", "2a", 0.6382, 0, 0.7911], ["H", "2a", 0.7187, 0, 0.081], ["H", "4b", 0.0611, 0.3185, 0.6098]], "relaxed_in": "r²SCAN", "before_relaxation": {"source": "a guess, made by putting other elements into another crystal's structure, with its cell estimated from like compounds, by learned potentials and a fit to DFT's volumes", "space_group": "Cm", "cell": {"a": 10.552, "b": 4.528, "c": 7.405, "beta": 97.76}, "sites": [["Fr", "2a", 0, 0, 0], ["Fr", "2a", 0.2974, 0, 0.4083], ["N", "2a", 0.5657, 0, 0.6955], ["H", "2a", 0.0079, 0, 0.4352], ["H", "2a", 0.6497, 0, 0.7857], ["H", "2a", 0.7194, 0, 0.0947], ["H", "4b", 0.0649, 0.3161, 0.6104]]}}, "notes_on_the_results": {"notes": ["DFT reaches this structure both by itself and after a learned potential has taken the relaxation's first steps. No distortion of lower symmetry was looked for, except any that an order of spins or orbitals brings, so the crystal may be unstable against one.", "The relaxed crystal is itself among the listed phases, one built by analogy with a form of Cs₂NH₅.", "No moments survive from a start with parallel spins.", "The band gap is indirect, from the zone-boundary point k = (1, 0, −0.5) to a point near k = (0.68, 0, 0.41). At their nearest, the two edges' k-points lie 0.21 Å⁻¹ apart. The least direct gap lies at the zone-boundary point k = (1, 0, −0.5). Here k is in the reciprocal axes of the conventional cell."]}, "run_times": {"relaxation_and_ground_state": ["The learned potential PET-MAD, first guess at the structure, which DFT may not use (8 atoms): 14 s on 4 vCPUs (AMD EPYC).", "r²SCAN single point, 4 runs (8 atoms): from 6 s (36 k-points) to 42 s (240 k-points) on 4 vCPUs (Intel Xeon), summing to 2.0 min.", "r²SCAN relaxation, 3 runs (8 atoms): from 28 s (64 k-points, 2 steps) to 1.9 min (60 k-points, 12 steps) on 4 vCPUs (Intel Xeon), summing to 3.4 min.", "r²SCAN single point with band energies, 3 runs (8 atoms, 64 k-points): from 15 s (bands at 35 k-points) to 42 s (bands at 108 k-points) on 4 vCPUs (Intel Xeon), summing to 74 s.", "r²SCAN+SOC single point with band energies (8 atoms, 36 k-points, bands at 12 k-points): 32 s on 4 vCPUs (Intel Xeon).", "Together these used 29 vCPU-minutes."]}}